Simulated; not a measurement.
{"formula": "SrEuTcH6", "space_group": "F-43m", "property": "Bader charges", "method": {"name": "r²SCAN, with Bader's analysis of the density", "program": "our DFT code", "known_error": "In our tests on over 100 crystals, our DFT code's and VASP's mean charges of an element differed by 0.01 e in the median, and by about 0.3 e at most, in perchlorates, where our DFT code's match a calculation with all the electrons."}, "notes": ["A Bader charge is not an oxidation state: in a salt it's usually smaller, and in an alloy it also counts how the atoms share the space.", "Our own script averages the atoms' charges, and gives any maximum of the density on a bond between two like atoms of a non-metal or metalloid to those atoms.", "The remaining notes are on the crystal's structure and ground state.", "r²SCAN can make the volume of a compound of divalent Eu 5% too small.", "r²SCAN puts europium's filled 4f states too high, so the real gap may be much wider than r²SCAN's.", "r²SCAN can choose the wrong magnetic order, or give one to a crystal that really has none."], "caution": "The crystal's structure or ground state is in some doubt; see the notes after the results.", "structure": {"cell": {"a": 7.552}, "sites": [["Sr", "4a", 0, 0, 0], ["Eu", "4b", 0.5, 0.5, 0.5], ["Tc", "4c", 0.25, 0.25, 0.25], ["H", "24g", 0.0149, 0.25, 0.25]], "relaxed_in": "r²SCAN", "starting_structure": "a calculated one, made by putting other elements into a structure from the Materials Project or the Crystallography Open Database and relaxing it with the learned potential PET-OMat"}, "values": {"mean_charges_e": {"Sr": 1.48, "Eu": 1.56, "Tc": 0.31, "H": -0.56}, "mean_basin_volumes_Å3": {"Sr": 17.8, "Eu": 19.4, "Tc": 16.9, "H": 8.9}}, "ground_state": {"method": "r²SCAN", "program": "our DFT code", "energy_above_hull_meV_per_atom": 0, "magnetic_order": "ferromagnetic", "kind_of_order_is_decided_in_this_method": false}, "notes_on_the_results": {"notes": ["The remaining notes are on the crystal's structure and ground state.", "The magnetic order is undecided, since an order that lay near or below parallel spins in rougher runs has no final run on this structure.", "A distortion to a lower symmetry strains the crystal by up to 0.6% and shifts atoms by up to 0.04 Å, which is averaged out in the structure that is given."]}, "run_times": {"this_property": ["Our DFT code, r²SCAN single point with Bader charges (18 atoms, 196 k-points, spin-polarised): 39 s on 16 vCPUs (AMD EPYC)."]}}